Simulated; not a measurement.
{"series": "Loss of NMe2 from Si(NMe2)2Z2 as a radical, in the gas", "what_changes": "the ligand Z, which stays", "about": "These values are gathered from the members' own records, and the series may have further members that aren't given here. A pair of members is compared in the methods that have both. The methods disagree on it if two put it in opposite orders, each by more than any stated margin, and it's otherwise too close to tell if one is within that margin. Signs are counted likewise. A percentage is null where the mean size is within the margin. Agreement between methods doesn't show that they're right.", "quantities": [{"quantity": "the reaction's enthalpy at 298 K, in kJ/mol", "methods_and_checks": ["Single points, in Gaussian bases, on PBE0-D3(BJ) structures, with shared vibrational and spin–orbit terms. CCSD(T) is in a triple-zeta basis, with MP2's correction to quadruple zeta. A member may never have been made. The check that follows covers only the members that are marked as within it. On 36 measured main-group bond enthalpies (nearly all to H, halogens or alkyls, and none of them to Ga or In), ωB97M-V is off by a mean of 10 kJ/mol (3.1%), and passes the marks that were set beforehand."], "members": [{"member": "SiH2(NMe2)2 (Z = H)", "ωB97M-V": 391.1, "PBE0-D3(BJ)": 366.0, "r²SCAN-D4": 350.3, "ωB97M(2)": 394.8, "CCSD(T)": 390.8}, {"member": "SiMe2(NMe2)2 (Z = Me)", "ωB97M-V": 406.5, "PBE0-D3(BJ)": 377.9, "r²SCAN-D4": 362.8, "ωB97M(2)": 407.1, "CCSD(T)": 402.9}, {"member": "SiCl2(NMe2)2 (Z = Cl)", "ωB97M-V": 414.8, "PBE0-D3(BJ)": 386.7, "r²SCAN-D4": 369.7, "ωB97M(2)": 418.4, "CCSD(T)": 414.9}, {"member": "Si(NH2)2(NMe2)2 (Z = NH2, amido)", "ωB97M-V": 420.2, "PBE0-D3(BJ)": 390.1, "r²SCAN-D4": 374.9, "ωB97M(2)": 421.6, "CCSD(T)": 418.9}, {"member": "Si(NMe2)2(OH)2 (Z = OH, hydroxo)", "ωB97M-V": 425.1, "PBE0-D3(BJ)": 396.1, "r²SCAN-D4": 379.4, "ωB97M(2)": 425.2, "CCSD(T)": 423.5}, {"member": "Si(NMe2)2(OiPr)2 (Z = OiPr, isopropoxo)", "ωB97M-V": 438.7, "PBE0-D3(BJ)": 407.6, "r²SCAN-D4": 389.9, "ωB97M(2)": 435.9, "CCSD(T)": 433.9}], "agreement": {"margin": 4.0, "all methods": {"on_each_member's_sign": {"agree": 6, "disagree": 0}, "on_each_pair's_order": {"agree": 13, "disagree": 0, "too_close_to_tell": 2}}, "PBE0-D3(BJ) against ωB97M-V": {"on_each_member's_sign": {"agree": 6, "disagree": 0}, "on_each_pair's_order": {"agree": 14, "disagree": 0, "too_close_to_tell": 1}, "mean_difference": -28.7, "mean_absolute_difference_as_percent_of_the_mean_size": 6.9, "mean_absolute_difference_in_changes_between_members_as_percent_of_their_mean_size": 12.2}, "r²SCAN-D4 against ωB97M-V": {"on_each_member's_sign": {"agree": 6, "disagree": 0}, "on_each_pair's_order": {"agree": 15, "disagree": 0}, "mean_difference": -44.9, "mean_absolute_difference_as_percent_of_the_mean_size": 10.8, "mean_absolute_difference_in_changes_between_members_as_percent_of_their_mean_size": 15.4}, "ωB97M(2) against ωB97M-V": {"on_each_member's_sign": {"agree": 6, "disagree": 0}, "on_each_pair's_order": {"agree": 13, "disagree": 0, "too_close_to_tell": 2}, "mean_difference": 1.1, "mean_absolute_difference_as_percent_of_the_mean_size": 0.5, "mean_absolute_difference_in_changes_between_members_as_percent_of_their_mean_size": 14.6}, "CCSD(T) against ωB97M-V": {"on_each_member's_sign": {"agree": 6, "disagree": 0}, "on_each_pair's_order": {"agree": 14, "disagree": 0, "too_close_to_tell": 1}, "mean_difference": -1.92, "mean_absolute_difference_as_percent_of_the_mean_size": 0.5, "mean_absolute_difference_in_changes_between_members_as_percent_of_their_mean_size": 11.6}}}, {"quantity": "the length of the bond that breaks, in Å", "methods_and_checks": ["Relaxed in PBE0-D3(BJ), in the DFT code. On 33 measured gas-phase bond lengths, PBE0-D3(BJ) is off by a mean of 0.009 Å (0.5%), and passes the marks that were set beforehand."], "members": [{"member": "SiH2(NMe2)2 (Z = H)", "PBE0-D3(BJ)": 1.713}, {"member": "SiMe2(NMe2)2 (Z = Me)", "PBE0-D3(BJ)": 1.725}, {"member": "SiCl2(NMe2)2 (Z = Cl)", "PBE0-D3(BJ)": 1.693}, {"member": "Si(NH2)2(NMe2)2 (Z = NH2, amido)", "PBE0-D3(BJ)": 1.721}, {"member": "Si(NMe2)2(OH)2 (Z = OH, hydroxo)", "PBE0-D3(BJ)": 1.701}, {"member": "Si(NMe2)2(OiPr)2 (Z = OiPr, isopropoxo)", "PBE0-D3(BJ)": 1.702}]}]}